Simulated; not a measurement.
{"formula": "CeHf3O8", "space_group": "P1", "property": "spontaneous polarisation and its reversal", "method": {"name": "r²SCAN, by the Berry phase along a path from a relaxed non-polar structure, at 0 K", "program": "The DFT code, with our own scripts for that structure, the path, the branch and the barrier", "known_error": "In our tests on 22 ferroelectric phases, the polarisation at 0 K was typically 28% from the one measured at finite temperature and usually too high, by half or more in all five with barriers under 5 meV per atom. At worst it was 6.6 times the measured one in SrBi₂Ta₂O₉ and 3.5 times in Sn₂P₂S₆, or 1.9 and 2.3 times other published values, which we took up only after seeing those misses. No measurement tests the barrier or the field."}, "notes": ["The polarisation is the change from the reference, a non-polar structure halfway to the reversed crystal, on the one branch that the Berry phase follows over 7 points of a path from there to the crystal, which are interpolated and not relaxed. It is the charge that this route carries, and one that moves other atoms, or turns whole molecules, can give another size or the opposite sign.", "A reference has to be non-polar with this model's order of the atoms, which can rule out the usual route, so the disordered alloy's barrier may be far lower. Two orders of one nitride alloy gave us 169 and 404 meV per atom.", "The components add as vectors along the cell's oblique axes, and so aren't projections.", "The reference was relaxed with its symmetry held, and is given with its own axes, origin and order of sites.", "The reference is the top of the path. Another route could be easier.", "The ideal field comes from the path's steepest slope of the energy against the polarisation, with the whole crystal turning over at once. Real crystals switch at far lower fields, by moving the walls between domains, if they don't break down first.", "The values leave out spin–orbit coupling.", "The remaining notes are on the crystal's structure and ground state.", "The gap in r²SCAN is typically 20 to 30% too narrow, by our tests.", "With spin–orbit coupling a gap in r²SCAN is usually too narrow, so it needn't be nearer the real one than the gap without."], "caution": "Some of these results are doubtful; see the notes after them.", "structure": {"cell": {"a": 5.154, "b": 5.175, "c": 5.311, "alpha": 91.42, "beta": 90.39, "gamma": 91.58}, "sites": [["Ce", "1a", 0, 0, 0], ["Hf", "1a", 0.0246, 0.5139, 0.4563], ["Hf", "1a", 0.4815, 0.5132, 0.9538], ["Hf", "1a", 0.4838, 0.0194, 0.513], ["O", "1a", 0.2192, 0.2694, 0.705], ["O", "1a", 0.244, 0.7559, 0.74], ["O", "1a", 0.2951, 0.7592, 0.2535], ["O", "1a", 0.2996, 0.2706, 0.2233], ["O", "1a", 0.6626, 0.1782, 0.8456], ["O", "1a", 0.7218, 0.6904, 0.6495], ["O", "1a", 0.8116, 0.6293, 0.1434], ["O", "1a", 0.8166, 0.1615, 0.365]], "relaxed_in": "r²SCAN", "starting_structure": "an ordered model of a disordered alloy, made by putting other elements into a structure from the Materials Project or the Crystallography Open Database and relaxing it with the learned potential PET-OMat"}, "values": {"spontaneous_polarisation_μC_per_cm2": 44.9, "switching_barrier_upper_bound_meV_per_atom": 90.7, "polar_well_depth_upper_bound_meV_per_atom": 90.7, "ideal_switching_field_upper_bound_MV_per_cm": 54.9, "its_components_along_the_axes_μC_per_cm2": {"a": -10.0, "b": 42.5, "c": -8.4}, "quanta_between_branches_μC_per_cm2": {"a": 58.3, "b": 58.6, "c": 60.1}, "shifts_along_the_polarisation_Å": {"Ce": 0.18, "Hf1": 0.26, "Hf2": 0.32, "Hf3": 0.28, "O1": -0.18, "O2": -0.39, "O3": -0.13, "O4": 0.08, "O5": 0.12, "O6": 0.2, "O7": 0.16, "O8": 0.14}, "reference_band_gap_eV": 2.1, "reference_energy_above_the_crystal_meV_per_atom": 90.7, "reference_structure": {"space_group": "R-3", "cell": {"a": 7.588, "c": 8.781}, "sites": [["Ce", "3a", 0, 0, 0], ["Hf", "9e", 0.5, 0, 0], ["O", "6c", 0, 0, 0.3142], ["O", "18f", 0.0385, 0.4257, 0.7787]]}}, "ground_state": {"method": "r²SCAN", "program": "dft", "energy_above_hull_meV_per_atom": 56, "magnetic_order": "none"}, "notes_on_the_results": {"notes": ["The shifts of the crystal's sites run from the reference to the crystal, and are measured from the mean of the O atoms. The largest shift in any direction is 0.65 Å, of O.", "The path has a gap at every point that was calculated.", "Another reference, in space group R-3, lies 90.7 meV per atom above the crystal. Its unrelaxed path's barrier is 181 meV per atom. By that route the polarisation would be 137 μC/cm² along [−0.08 0.34 −1], since other atoms end in other places, and so more or less charge is carried across the crystal.", "Another reference, in space group R-3, lies 90.7 meV per atom above the crystal. Its unrelaxed path's barrier is 206 meV per atom. By that route the polarisation would be 192 μC/cm² along [−0.05 −1 −0.04], since other atoms end in other places, and so more or less charge is carried across the crystal.", "The search went on to far references, which take a large shear, or a shift of over 1.2 Å for some atom or 0.56 Å as a root mean square, but any that DFT was given couldn't be relaxed, or changed too far as it relaxed."]}, "run_times": {"this_property": ["r²SCAN relaxation, 6 runs (12 atoms): from 27 s (96 k-points, 6 steps) to 1.9 min (72 k-points, 26 steps) on 16 vCPUs (AMD EPYC), summing to 6.5 min.", "r²SCAN relaxation (12 atoms, 60 k-points, 2 steps): 21 s on 4 vCPUs (AMD EPYC).", "r²SCAN single point, 5 runs (12 atoms): from 15 s (245 k-points) to 31 s (240 k-points) on 4 vCPUs (AMD EPYC), summing to 1.8 min.", "r²SCAN single point with band energies, 9 runs (12 atoms, 81 k-points): from 10 s (bands at 15 k-points) to 19 s (bands at 79 k-points) on 4 vCPUs (AMD EPYC), summing to 2.2 min.", "r²SCAN single point with Berry-phase polarisation, 3 runs (12 atoms, 7×7×7 k-mesh): 58 to 63 s each on 4 vCPUs (AMD EPYC), summing to 3.0 min.", "r²SCAN single point with Berry-phase polarisation, 22 runs (12 atoms, 7×7×7 k-mesh): 47 to 75 s each on 16 vCPUs (AMD EPYC), summing to 23 min.", "The learned potential PET-OMat, screening of polarisation-switching paths (12 atoms, 2 paths): 17 s on 4 vCPUs (AMD EPYC).", "Together these used 8.3 vCPU-hours."]}}